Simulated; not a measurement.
{"formula": "CsKAgSb", "space_group": "P2_1/m", "property": "band gap", "method": {"name": "HSE06, without phonons or spin–orbit coupling, but for the values that name the coupling", "program": "dft", "known_error": "In our tests on 80 compounds of Cu or Ag, HSE06 missed the measured gap by 0.35 eV on average, and was usually too narrow."}, "notes": ["The change that spin–orbit coupling makes to the gap is from HSE06 made self-consistent with it.", "Coordinates of k are in the reciprocal axes of the conventional cell."], "values": {"band_gap_eV": 1.52, "gap_type": "indirect", "valence_top_at": "zone-boundary point k = (0, 0, 0.5)", "conduction_bottom_at": "Γ", "least_direct_gap_eV": 1.63, "least_direct_gap_at": "Γ", "band_gap_with_spin_orbit_eV": 1.48, "least_direct_gap_with_spin_orbit_eV": 1.59}, "structure": {"cell": {"a": 6.382, "b": 6.328, "c": 7.607, "beta": 106.64}, "sites": [["Cs", "2e", 0.4355, 0.25, 0.8273], ["K", "2e", 0.7953, 0.25, 0.5104], ["Ag", "2a", 0, 0, 0], ["Sb", "2e", 0.2151, 0.25, 0.279]], "relaxed_in": "r²SCAN+rVV10", "starting_structure": "a calculated one from the Open Quantum Materials Database"}, "ground_state": {"method": "r²SCAN+rVV10", "program": "dft", "energy_above_hull_meV_per_atom": 0, "band_gap_eV": 1.24, "band_gap_with_spin_orbit_eV": 1.21, "magnetic_order": "none"}, "run_times": {"this_property": ["HSE06 single point with band energies (8 atoms, 72 k-points, bands at 4 k-points): 16 s on 16 vCPUs (AMD EPYC).", "HSE06 single point (8 atoms, 18 k-points): 10 s on 16 vCPUs (Intel Xeon).", "HSE06+SOC single point (8 atoms, 18 k-points): 44 s on 16 vCPUs (Intel Xeon).", "Together these used 19 vCPU-minutes."]}}